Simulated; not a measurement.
{"series": "Loss of NCO from Mg(NCO)Z as a radical, in the gas", "what_changes": "the ligand Z, which stays", "about": "These values are gathered from the members' own records, and the series may have further members that aren't given here. A pair of members is compared in the methods that have both. The methods disagree on it if two put it in opposite orders, each by more than any stated margin, and it's otherwise too close to tell if one is within that margin. Signs are counted likewise. A percentage is null where the mean size is within the margin. Agreement between methods doesn't show that they're right.", "quantities": [{"quantity": "the reaction's enthalpy at 298 K, in kJ/mol", "methods_and_checks": ["Single points, in Gaussian bases, on PBE0-D3(BJ) structures, with shared vibrational and spin–orbit terms. CCSD(T) is in a triple-zeta basis, with MP2's correction to quadruple zeta. A member may never have been made. The check that follows covers only the members that are marked as within it. On 36 measured main-group bond enthalpies (nearly all to H, halogens or alkyls, and none of them to Ga or In), ωB97M-V is off by a mean of 10 kJ/mol (3.1%), and passes the marks that were set beforehand."], "members": [{"member": "MgCp(NCO) (Z = Cp)", "ωB97M-V": 478.1, "PBE0-D3(BJ)": 459.1, "r²SCAN-D4": 456.0, "ωB97M(2)": 464.8, "CCSD(T)": 473.3}, {"member": "MgCl(NCO) (Z = Cl)", "ωB97M-V": 460.4, "PBE0-D3(BJ)": 442.4, "r²SCAN-D4": 440.6, "ωB97M(2)": 448.5, "CCSD(T)": 458.2}, {"member": "Mg(NCO)2 (Z = NCO, isocyanato)", "ωB97M-V": 463.4, "PBE0-D3(BJ)": 444.6, "r²SCAN-D4": 442.4, "ωB97M(2)": 449.9, "CCSD(T)": 461.5}], "agreement": {"margin": 4.0, "all methods": {"on_each_member's_sign": {"agree": 3, "disagree": 0}, "on_each_pair's_order": {"agree": 2, "disagree": 0, "too_close_to_tell": 1}}, "PBE0-D3(BJ) against ωB97M-V": {"on_each_member's_sign": {"agree": 3, "disagree": 0}, "on_each_pair's_order": {"agree": 2, "disagree": 0, "too_close_to_tell": 1}, "mean_difference": -18.6, "mean_absolute_difference_as_percent_of_the_mean_size": 4.0, "mean_absolute_difference_in_changes_between_members_as_percent_of_their_mean_size": 5.6}, "r²SCAN-D4 against ωB97M-V": {"on_each_member's_sign": {"agree": 3, "disagree": 0}, "on_each_pair's_order": {"agree": 2, "disagree": 0, "too_close_to_tell": 1}, "mean_difference": -21.0, "mean_absolute_difference_as_percent_of_the_mean_size": 4.5, "mean_absolute_difference_in_changes_between_members_as_percent_of_their_mean_size": 13.0}, "ωB97M(2) against ωB97M-V": {"on_each_member's_sign": {"agree": 3, "disagree": 0}, "on_each_pair's_order": {"agree": 2, "disagree": 0, "too_close_to_tell": 1}, "mean_difference": -12.9, "mean_absolute_difference_as_percent_of_the_mean_size": 2.8, "mean_absolute_difference_in_changes_between_members_as_percent_of_their_mean_size": 9.0}, "CCSD(T) against ωB97M-V": {"on_each_member's_sign": {"agree": 3, "disagree": 0}, "on_each_pair's_order": {"agree": 2, "disagree": 0, "too_close_to_tell": 1}, "mean_difference": -2.97, "mean_absolute_difference_as_percent_of_the_mean_size": 0.6, "mean_absolute_difference_in_changes_between_members_as_percent_of_their_mean_size": 16.4}}}, {"quantity": "the length of the bond that breaks, in Å", "methods_and_checks": ["Relaxed in PBE0-D3(BJ), in the DFT code. On 33 measured gas-phase bond lengths, PBE0-D3(BJ) is off by a mean of 0.009 Å (0.5%), and passes the marks that were set beforehand."], "members": [{"member": "MgCp(NCO) (Z = Cp)", "PBE0-D3(BJ)": 1.881}, {"member": "MgCl(NCO) (Z = Cl)", "PBE0-D3(BJ)": 1.861}, {"member": "Mg(NCO)2 (Z = NCO, isocyanato)", "PBE0-D3(BJ)": 1.861}]}]}